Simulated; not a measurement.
{"formula": "NaCuZrTe2S", "space_group": "C2/m", "property": "electric field gradients and quadrupole couplings", "method": {"name": "r²SCAN", "program": "dft", "known_error": "In our tests on 74 crystals, 83 quadrupole couplings of various elements lay typically 10% from the measured ones, and within 25% four times in five, though small ones can be far off."}, "notes": ["The gradients are for atoms at rest. Vzz is the tensor's principal value of largest size. A coupling is the size of eQVzz/h, for the isotope's tabulated quadrupole moment Q (Stone, IAEA, INDC(NDS)-0833, 2021). A site's number counts its element's sites in the structure's order.", "Spin–orbit coupling is left out, which can move the gradients at and beside Te. In our tests it moved some heavy elements' by next to nothing, and Bi's in Bi₂Se₃ by over half.", "The remaining notes are on the crystal's structure and ground state.", "r²SCAN puts Cu's and Ag's filled d levels too high, so such a compound's gap is typically 0.6 to 1.1 eV too narrow, and can close."], "caution": "Some of these results are doubtful; see the notes after them.", "values": {"sites": {"Na": {"Vzz_1e21_V_per_m2": 0.17, "asymmetry": 0.7, "isotope": "23Na", "quadrupole_coupling_size_MHz": 0.416, "highest_NQR_line_MHz": 0.224}, "Cu": {"Vzz_1e21_V_per_m2": -0.66, "asymmetry": 0.92, "Vzz_axis": "at 83° to its shortest bond (to S)", "isotope": "63Cu", "quadrupole_coupling_size_MHz": 3.52, "highest_NQR_line_MHz": 1.99}, "Zr1": {"Vzz_1e21_V_per_m2": 6.36, "asymmetry": 0.82, "isotope": "91Zr", "quadrupole_coupling_size_MHz": 27.1, "highest_NQR_line_MHz": 7.38}, "Zr2": {"Vzz_1e21_V_per_m2": 2.78, "asymmetry": 0.61, "isotope": "91Zr", "quadrupole_coupling_size_MHz": 11.8, "highest_NQR_line_MHz": 3.34}, "Te1": {"Vzz_1e21_V_per_m2": -3.13, "asymmetry": 0.09}, "Te2": {"Vzz_1e21_V_per_m2": 10.3, "asymmetry": 0.69}, "S": {"Vzz_1e21_V_per_m2": -2.53, "asymmetry": 0.94, "isotope": "33S", "quadrupole_coupling_size_MHz": 4.24, "highest_NQR_line_MHz": 2.41}}}, "structure": {"cell": {"a": 14.184, "b": 3.901, "c": 10.645, "beta": 94.11}, "sites": [["Na", "4i", 0.2319, 0, 0.3194], ["Cu", "4i", 0.4693, 0, 0.7399], ["Zr", "2a", 0, 0, 0], ["Zr", "2c", 0, 0, 0.5], ["Te", "4i", 0.0905, 0, 0.7567], ["Te", "4i", 0.3578, 0, 0.919], ["S", "4i", 0.3841, 0, 0.5492]], "relaxed_in": "r²SCAN", "starting_structure": "a calculated one from the Open Quantum Materials Database"}, "ground_state": {"method": "r²SCAN", "program": "dft", "energy_above_hull_meV_per_atom": 30, "magnetic_order": "none"}, "notes_on_the_results": {"notes": ["By Löwdin's projections, Cu's d orbitals hold 9.76 electrons, and dxy + dx²−y² − (dxz + dyz)/2 − dz² is 0.00, with z along the axis of Vzz. These counts move charge from anions to cations, so they compare only between sites with like neighbours, and to about 0.03 electron. A positive imbalance makes Vzz more positive, but uneven p orbitals, which aren't counted, often outweigh it.", "At Na, Zr1, Zr2, Te1, Te2 and S, a coarser mesh of k-points may change the gradient by up to a quarter, or by 0.04 × 10²¹ V/m² where it is small.", "Where the asymmetry is near 1, Vzz's sign and axis say little."]}, "run_times": {"this_property": ["r²SCAN single point with electric field gradients, 2 runs (12 atoms): 20 s (320 k-points) and 49 s (648 k-points) on 16 vCPUs (Intel Xeon).", "r²SCAN single point (12 atoms, 320 k-points): 14 s on 16 vCPUs (AMD EPYC).", "Together these used 22 vCPU-minutes."]}}